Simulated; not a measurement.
{"material": "amorphous SiO₂/largely crystalline HfO₂ with an oxide layer of 50% In and 50% Nb, at 10.9×10¹⁴ cations/cm²", "family": "thinner and thicker dipole layers between amorphous silica and largely crystalline hafnia", "design": {"dopant": "Nb", "codopant": "In", "share": 50, "cations": 12}, "added_cations_1e14_per_cm2": {"In": 5.44, "Nb": 5.44}, "method": "Learned potentials made this structure. NEP89 quenched the two films, and PET-MAD relaxed them, and then, with every mass set to 25 u, melted the middle of the stack at 5000 K, held it at 3200 K for 4.5 ps, cooled it to 1400 K in 9 ps and then to 100 K, and relaxed it. r²SCAN at 500 eV (PAW, Γ point, dipole correction) then relaxed it for up to 12 steps, towards 0.12 eV/Å. Atoms tagged 0 stayed where the potentials put them, and those tagged 2 moved as one body. The undoped stacks' and crystalline oxides' values were calculated beforehand in the DFT code, with the same PAW files. A threshold shift is the vacuum step of a blank, which is the same stack with a layer of HfO₂, less this stack's. The blank's layer has as many cations as this one. What HSE06 adds to the blank is taken from a blank with eight. No cell was tested for whether bonds still join the silica to the hafnia.", "check_against_measurements": "At this dose the method failed its check. With La, Al and Y, mean shifts from the blank were 0.37 V off, where predicting no shift gives 0.29, though the three came out in the measured order. From the stack with no layer, which wasn't the check's zero, they were 0.20 V off. The measured values were interpolated or scaled from other doses, and the other elements and quantities are unchecked at this one. No measured shift was compared for In. No measured shift was compared for Nb.", "limits": "There is no silicon channel, gate metal or fixed charge, and the layer was put at the interface by hand. The potentials have no explicit long-range electrostatics. PET-MAD's energies favour large dipoles more than r²SCAN's do, so it probably exaggerates differences between layers. The slab's free faces can set its gap. The melt's height is fixed by an assumed volume for each oxide, which the added thickness mostly repeats.", "note": "This is one small glass. Its step scatters from glass to glass by 0.6 to 1.2 V, depending on the layer, so only the mean of many is a prediction. A state's shares are as the DFT code divides it among the atoms, and another division would give other shares.", "zero_of_the_shifts": "The blank only adds HfO₂ to HfO₂, which should shift nothing, yet its vacuum step lies 0.41 ± 0.05 V from that of the stack with no layer, for an unknown cause. So the zero of these shifts is unsure by about that much, and those from the blank were mostly more negative than the measured ones. This layer's mean shift is negative from the blank and positive from the stack with no layer, so the calculation doesn't show which way it moves a threshold.", "threshold_shift_of_all_cells_V": {"mean": -0.185, "standard_error": 0.071, "cells": 127, "mean_from_the_stack_with_no_layer": 0.226}, "r2SCAN": {"vacuum_step_hafnia_less_silica_eV": -2.141, "slab_gap_eV": 3.007, "highest_filled_state_shares": {"O": 0.96, "Si": 0.03, "Hf": 0.0, "In": 0.01, "Nb": 0.0}, "lowest_empty_state_shares": {"O": 0.5, "Si": 0.03, "Hf": 0.01, "In": 0.32, "Nb": 0.15}, "threshold_shift_V": 0.203, "largest_force_left_eV_per_angstrom": 0.096, "dopants": {"In": {"effective_coordination_number": 4.34, "oxygen_bond_angstrom": 2.077, "share_of_its_oxygens_on_Si": 0.37, "share_of_its_oxygens_on_Hf": 0.11}, "Nb": {"effective_coordination_number": 4.3, "oxygen_bond_angstrom": 1.899, "share_of_its_oxygens_on_Si": 0.22, "share_of_its_oxygens_on_Hf": 0.35}}, "Si_O_Si_bridges": 41, "oxygens_on_one_Si": 14, "O_O_bonds": 0}, "structure_from_the_learned_potentials": {"cell_angstrom": [10.5, 10.5, 31.0], "elements": "O O Si O O O O Si O O O Si O O O Si O Si Si O O O O O O O Si O Si Si O O O Si O O Si O Si O Si O O O O Si O O Si O Si O O O O Si O O Si O O Si Si O O Si Si O Si Si O O O Hf O Hf O Hf Hf Hf Hf Hf O O O O O Hf O O O O O O O Hf O Hf O Hf O Hf O O Hf O Hf O Hf O O O Hf O O O O Hf O O O O O Hf O Hf Hf O O O Hf O Hf O O O O Hf O Hf O O O O O In O Nb O O O In Nb Nb O O In O Nb O Nb O O O O O O O O O O O O O O In In In Nb O", "tags": "011101100111100111110100110110010101000001100110000011000111101100001101111222121222221211121211222122211122121111222122121211211211111122222121111111111111111111111111111111111111", "positions_angstrom": [[8.967, 6.445, 8.343], [5.363, 2.123, 15.695], [1.673, 0.371, 18.79], [4.899, 6.982, 9.777], [9.405, 0.626, 8.229], [8.433, 6.116, 12.62], [9.05, 4.871, 10.375], [9.169, 3.607, 6.474], [5.308, 5.463, 5.515], [5.015, 4.015, 13.126], [4.162, 3.107, 17.932], [7.695, 7.456, 12.098], [3.817, 6.174, 12.102], [7.286, 8.563, 8.107], [1.901, 3.538, 7.756], [1.187, 3.452, 12.152], [5.433, 10.473, 11.616], [2.02, 4.323, 9.182], [9.679, 10.453, 9.679], [2.785, 9.498, 9.832], [4.008, 9.13, 7.596], [3.612, 4.718, 9.341], [6.119, 5.39, 7.948], [0.86, 5.498, 9.016], [3.083, 1.094, 11.253], [8.189, 8.823, 12.87], [3.455, 10.267, 8.591], [7.605, 3.594, 12.256], [2.006, 10.354, 10.984], [6.698, 5.622, 6.396], [3.082, 10.198, 5.434], [0.62, 0.359, 10.311], [2.336, 0.606, 7.767], [6.964, 1.608, 15.61], [7.866, 4.524, 6.049], [9.776, 1.739, 17.002], [9.377, 0.523, 6.602], [7.292, 7.122, 6.04], [1.704, 3.716, 6.153], [3.676, 7.601, 5.3], [1.979, 0.696, 6.172], [8.554, 0.497, 10.686], [6.076, 7.39, 12.292], [3.804, 6.419, 7.48], [4.608, 0.813, 9.114], [3.71, 5.011, 13.231], [5.46, 2.484, 11.031], [8.884, 2.026, 6.15], [8.414, 7.812, 9.017], [9.402, 3.874, 8.059], [4.685, 5.792, 8.671], [0.396, 0.261, 6.025], [2.318, 4.268, 13.002], [1.028, 2.018, 12.858], [2.661, 4.949, 5.59], [9.754, 5.168, 8.964], [0.123, 4.007, 5.792], [10.257, 4.187, 12.491], [6.015, 3.748, 11.858], [5.971, 5.096, 10.973], [7.814, 7.539, 10.494], [7.172, 8.71, 6.473], [8.833, 4.677, 11.95], [1.568, 3.532, 10.552], [8.358, 9.813, 6.104], [4.127, 9.036, 5.979], [3.829, 6.07, 5.897], [2.122, 2.226, 5.597], [5.17, 6.496, 11.286], [4.648, 1.086, 10.752], [5.762, 9.239, 5.807], [9.636, 8.843, 9.341], [2.708, 5.911, 17.281], [7.277, 3.194, 20.372], [3.702, 1.663, 21.64], [3.799, 9.377, 24.165], [0.298, 5.496, 25.645], [2.046, 1.541, 25.268], [3.857, 8.256, 20.377], [7.295, 4.133, 24.175], [5.551, 5.756, 21.618], [2.048, 6.793, 25.273], [9.038, 5.544, 23.694], [7.3, 7.941, 25.7], [9.035, 0.293, 23.682], [0.297, 7.939, 25.696], [3.778, 9.621, 22.002], [0.297, 4.13, 24.17], [7.247, 9.643, 22.031], [9.201, 9.605, 16.962], [7.369, 1.676, 21.793], [5.55, 8.263, 23.884], [7.182, 3.46, 18.27], [2.046, 5.542, 23.69], [0.168, 10.331, 19.004], [0.406, 8.245, 20.058], [7.295, 2.688, 25.698], [7.297, 9.379, 24.165], [9.044, 3.017, 23.881], [9.056, 5.891, 21.617], [9.046, 8.263, 23.881], [0.296, 9.378, 24.167], [7.292, 0.246, 25.639], [0.324, 4.423, 22.03], [7.207, 8.364, 20.409], [0.28, 9.63, 21.791], [9.043, 1.542, 25.267], [5.546, 3.016, 23.884], [2.018, 0.534, 21.619], [5.549, 5.545, 23.692], [5.513, 4.439, 20.066], [0.004, 4.004, 15.529], [0.244, 3.3, 20.262], [5.426, 5.449, 16.77], [3.799, 0.243, 25.638], [2.049, 3.014, 23.879], [0.298, 2.686, 25.691], [9.043, 0.576, 21.482], [5.544, 0.294, 23.68], [3.798, 7.938, 25.696], [7.221, 4.387, 22.052], [2.047, 8.264, 23.881], [7.304, 6.916, 21.888], [5.549, 6.792, 25.278], [5.607, 1.934, 20.053], [3.903, 3.17, 20.229], [5.545, 1.539, 25.268], [8.33, 10.088, 19.809], [3.856, 4.341, 22.019], [0.289, 0.246, 25.638], [5.557, 0.536, 21.509], [8.997, 4.469, 20.224], [2.073, 5.747, 21.576], [0.32, 1.698, 21.677], [2.363, 9.8, 19.863], [7.194, 8.321, 18.183], [7.294, 5.496, 25.656], [9.046, 6.794, 25.277], [3.794, 2.686, 25.698], [3.797, 4.13, 24.172], [2.044, 0.291, 23.685], [2.135, 4.286, 20.153], [3.797, 5.496, 25.647], [5.485, 9.657, 19.949], [4.726, 0.27, 17.493], [1.939, 9.546, 14.155], [5.56, 7.162, 20.125], [5.743, 3.736, 17.11], [0.272, 3.883, 18.335], [8.87, 7.567, 15.534], [0.119, 7.645, 18.105], [9.068, 3.816, 17.069], [3.76, 6.908, 16.162], [8.89, 0.519, 18.065], [3.796, 6.879, 21.888], [0.33, 6.907, 21.677], [7.321, 0.146, 12.18], [1.94, 1.75, 19.644], [3.589, 1.284, 16.272], [5.34, 8.272, 15.983], [5.472, 9.08, 17.626], [2.549, 8.039, 15.398], [1.773, 9.358, 12.21], [7.214, 0.774, 17.003], [8.996, 7.431, 20.07], [3.758, 5.695, 14.694], [3.46, 0.293, 14.799], [4.01, 8.079, 18.151], [2.13, 7.202, 20.04], [8.481, 5.731, 17.486], [9.048, 1.974, 19.785], [2.385, 2.688, 15.803], [7.493, 3.142, 15.737], [2.141, 0.422, 17.284], [0.182, 0.022, 14.668], [1.599, 4.313, 16.865], [8.931, 9.464, 14.796], [0.452, 2.112, 14.827], [8.907, 7.47, 17.393], [7.504, 0.662, 14.371]]}, "structure_after_r2SCAN": {"cell_angstrom": [10.5, 10.5, 31.0], "elements": "O O Si O O O O Si O O O Si O O O Si O Si Si O O O O O O O Si O Si Si O O O Si O O Si O Si O Si O O O O Si O O Si O Si O O O O Si O O Si O O Si Si O O Si Si O Si Si O O O Hf O Hf O Hf Hf Hf Hf Hf O O O O O Hf O O O O O O O Hf O Hf O Hf O Hf O O Hf O Hf O Hf O O O Hf O O O O Hf O O O O O Hf O Hf Hf O O O Hf O Hf O O O O Hf O Hf O O O O O In O Nb O O O In Nb Nb O O In O Nb O Nb O O O O O O O O O O O O O O In In In Nb O", "tags": "011101100111100111110100110110010101000001100110000011000111101100001101111222121222221211121211222122211122121111222122121211211211111122222121111111111111111111111111111111111111", "positions_angstrom": [[8.967, 6.445, 8.343], [5.367, 1.733, 15.654], [1.685, -0.103, 18.671], [4.899, 6.907, 9.844], [9.405, 0.626, 8.229], [8.474, 6.018, 12.599], [9.073, 4.82, 10.369], [9.169, 3.607, 6.474], [5.308, 5.463, 5.515], [5.114, 3.813, 13.12], [4.114, 2.654, 17.842], [7.695, 7.319, 12.06], [3.847, 5.957, 12.158], [7.286, 8.563, 8.107], [1.901, 3.538, 7.756], [1.196, 3.303, 12.076], [5.461, 10.295, 11.55], [2.019, 4.319, 9.168], [9.708, 10.446, 9.669], [2.816, 9.471, 9.826], [4.008, 9.13, 7.596], [3.608, 4.712, 9.331], [6.119, 5.39, 7.948], [0.86, 5.498, 9.016], [3.138, 1.011, 11.301], [8.222, 8.676, 12.807], [3.455, 10.267, 8.591], [7.702, 3.492, 12.248], [2.025, 10.307, 10.983], [6.698, 5.622, 6.396], [3.082, 10.198, 5.434], [0.666, 0.321, 10.268], [2.336, 0.606, 7.767], [6.966, 1.24, 15.576], [7.866, 4.524, 6.049], [9.75, 1.304, 16.922], [9.377, 0.523, 6.602], [7.292, 7.122, 6.04], [1.704, 3.716, 6.153], [3.676, 7.601, 5.3], [1.979, 0.696, 6.172], [8.611, 0.485, 10.713], [6.091, 7.224, 12.321], [3.804, 6.419, 7.48], [4.608, 0.813, 9.114], [3.764, 4.731, 13.222], [5.591, 2.315, 11.051], [8.884, 2.026, 6.15], [8.414, 7.812, 9.017], [9.402, 3.874, 8.059], [4.685, 5.792, 8.671], [0.396, 0.261, 6.025], [2.414, 3.929, 12.966], [0.902, 1.833, 12.666], [2.661, 4.949, 5.59], [9.754, 5.168, 8.964], [0.123, 4.007, 5.792], [10.352, 4.161, 12.473], [6.117, 3.605, 11.847], [5.997, 4.956, 10.972], [7.78, 7.474, 10.467], [7.172, 8.71, 6.473], [8.906, 4.592, 11.939], [1.575, 3.466, 10.493], [8.358, 9.813, 6.104], [4.127, 9.036, 5.979], [3.829, 6.07, 5.897], [2.122, 2.226, 5.597], [5.177, 6.335, 11.319], [4.692, 0.974, 10.756], [5.762, 9.239, 5.807], [9.63, 8.831, 9.365], [2.695, 5.51, 17.268], [7.274, 2.675, 20.277], [3.701, 1.141, 21.529], [3.795, 8.834, 24.042], [0.294, 4.952, 25.522], [2.042, 0.997, 25.145], [3.854, 7.746, 20.261], [7.291, 3.59, 24.052], [5.547, 5.236, 21.492], [2.044, 6.249, 25.15], [9.034, 5.0, 23.57], [7.296, 7.397, 25.576], [9.031, -0.251, 23.558], [0.293, 7.395, 25.572], [3.786, 9.101, 21.877], [0.293, 3.586, 24.047], [7.234, 9.108, 21.911], [9.199, 9.186, 16.852], [7.368, 1.142, 21.685], [5.546, 7.719, 23.761], [7.23, 3.003, 18.213], [2.042, 4.999, 23.566], [0.178, 9.874, 18.893], [0.396, 7.749, 19.939], [7.291, 2.144, 25.574], [7.293, 8.835, 24.042], [9.04, 2.473, 23.758], [9.064, 5.377, 21.504], [9.042, 7.719, 23.758], [0.292, 8.834, 24.043], [7.288, -0.298, 25.516], [0.329, 3.907, 21.914], [7.225, 7.835, 20.288], [0.281, 9.112, 21.675], [9.039, 0.999, 25.144], [5.542, 2.473, 23.76], [2.019, 0.023, 21.503], [5.545, 5.001, 23.568], [5.505, 3.928, 19.923], [0.037, 3.604, 15.466], [0.254, 2.797, 20.153], [5.422, 5.036, 16.785], [3.795, -0.3, 25.515], [2.045, 2.47, 23.755], [0.294, 2.143, 25.567], [9.054, 0.052, 21.382], [5.54, -0.25, 23.556], [3.794, 7.394, 25.572], [7.203, 3.86, 21.936], [2.043, 7.72, 23.758], [7.3, 6.385, 21.77], [5.545, 6.248, 25.154], [5.606, 1.421, 19.95], [3.889, 2.652, 20.114], [5.541, 0.995, 25.145], [8.369, 9.559, 19.718], [3.865, 3.818, 21.898], [0.285, -0.298, 25.514], [5.558, 0.016, 21.397], [9.002, 3.951, 20.123], [2.072, 5.246, 21.464], [0.325, 1.183, 21.569], [2.38, 9.316, 19.727], [7.219, 7.856, 18.066], [7.29, 4.953, 25.532], [9.042, 6.25, 25.154], [3.79, 2.142, 25.574], [3.793, 3.586, 24.049], [2.04, -0.253, 23.562], [2.138, 3.795, 20.048], [3.793, 4.952, 25.524], [5.505, 9.156, 19.813], [4.703, -0.144, 17.425], [1.991, 9.129, 14.094], [5.56, 6.655, 20.009], [5.745, 3.332, 17.11], [0.302, 3.411, 18.241], [8.94, 7.193, 15.374], [0.113, 7.211, 17.988], [9.095, 3.392, 16.993], [3.745, 6.542, 16.17], [8.898, 0.088, 17.986], [3.798, 6.361, 21.771], [0.334, 6.396, 21.568], [7.344, -0.001, 12.131], [1.949, 1.265, 19.542], [3.599, 0.881, 16.178], [5.344, 7.874, 15.937], [5.501, 8.695, 17.57], [2.53, 7.662, 15.391], [1.755, 9.257, 12.155], [7.196, 0.34, 16.937], [9.008, 6.904, 19.974], [3.757, 5.322, 14.719], [3.528, -0.12, 14.709], [4.034, 7.65, 18.069], [2.123, 6.715, 19.934], [8.5, 5.311, 17.322], [9.052, 1.463, 19.691], [2.402, 2.272, 15.672], [7.468, 2.778, 15.724], [2.136, 0.002, 17.163], [0.262, -0.313, 14.595], [1.66, 3.874, 16.794], [8.996, 9.149, 14.715], [0.493, 1.763, 14.663], [8.917, 7.053, 17.222], [7.552, 0.381, 14.317]]}, "run_times": ["melt and quench of 2 cells with the learned potential PET-MAD, 64 runs (180 atoms): 2,372 to 5,645 s each on 4 vCPUs (AMD EPYC, Intel Xeon).", "r²SCAN relaxation, 128 runs (180 atoms): 135 to 1,018 s each on 16 vCPUs (AMD EPYC, Intel Xeon).", "HSE06 single point, 4 runs (180 atoms): 771 to 895 s each on 16 vCPUs (AMD EPYC)."]}